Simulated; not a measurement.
{"formula": "C5H4N4S", "space_group": "Ibam", "property": "Bader charges", "method": {"name": "r²SCAN+rVV10, with Bader's analysis of the density", "program": "our DFT code", "known_error": "In our tests on over 100 crystals, our DFT code's and VASP's mean charges of an element differed by 0.01 e in the median, and by about 0.3 e at most, in perchlorates, where our DFT code's match a calculation with all the electrons."}, "notes": ["Sites are numbered by element in the order of the structure's list, and are given only where an element's atoms differ by 0.05 e or more.", "A Bader charge is not an oxidation state: in a salt it's usually smaller, and in an alloy it also counts how the atoms share the space.", "Our own script averages the atoms' charges, and gives any maximum of the density on a bond between two like atoms of a non-metal or metalloid to those atoms.", "The remaining notes are on the crystal's structure and ground state.", "In a crystal of molecules, the gap in r²SCAN+rVV10 was typically 35 to 45% narrower than by G₀W₀ in our tests."], "values": {"mean_charges_e": {"C": 0.58, "H": 0.34, "N": -1.08, "S": 0.06}, "charges_of_unlike_sites_e": {"C1": 1.2, "C2": 1.02, "C3": 0.11, "C4": 0.55, "C5": 0.03, "H1": 0.53, "H2": 0.14, "H3": 0.14, "H4": 0.53, "N1": -1.31, "N2": -0.89, "N3": -1.35, "N4": -0.76}, "mean_basin_volumes_Å3": {"C": 8.2, "H": 4.4, "N": 14.0, "S": 34.5}}, "structure": {"cell": {"a": 13.176, "b": 14.469, "c": 6.338}, "sites": [["C", "8j", 0.1247, 0.1826, 0], ["C", "8j", 0.154, 0.0317, 0], ["C", "8j", 0.1996, 0.634, 0], ["C", "8j", 0.2005, 0.4532, 0], ["C", "8j", 0.2403, 0.5434, 0], ["H", "8j", 0.0664, 0.9088, 0], ["H", "8j", 0.0755, 0.2425, 0], ["H", "8j", 0.1219, 0.4316, 0], ["H", "8j", 0.2487, 0.2692, 0], ["N", "8j", 0.0835, 0.1002, 0], ["N", "8j", 0.1363, 0.9402, 0], ["N", "8j", 0.2252, 0.2004, 0], ["N", "8j", 0.2249, 0.8918, 0], ["S", "8j", 0.078, 0.6632, 0]], "relaxed_in": "r²SCAN+rVV10", "starting_structure": "a measured one from the Crystallography Open Database"}, "ground_state": {"method": "r²SCAN+rVV10", "program": "our DFT code", "energy_above_hull_meV_per_atom": 192, "magnetic_order": "none"}, "run_times": {"this_property": ["Our DFT code, r²SCAN+rVV10 single point with Bader charges (56 atoms, 81 k-points): 30 s on 16 vCPUs (AMD EPYC)."]}}